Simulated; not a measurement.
{"material": "CoSi₂ on AlN(0001)", "family": "contacts to nitride semiconductors", "design": {"semiconductor": "AlN", "face": "(0001)", "contact": "CoSi2"}, "name": "CoSi₂ on AlN(0001)", "semiconductor": "AlN", "semiconductor_face": "(0001)", "contact": "CoSi2", "contact_structure": "fluorite type", "contact_space_group": "Fm-3m", "spin": "none, so any magnetic order is left out", "terminating_element": null, "segregated_element": null, "method": "Periodic cells of alternating semiconductor and contact, each with two interfaces and its own orientation of the contact, which takes the strain. The learned potential PET-MAD chose each cell's endings and arrangement. Our DFT code then relaxed all but the semiconductor's middle in r²SCAN (PAW, 480 eV). A barrier joins r²SCAN's Fermi level to the bulk's HSE06 band edges through the electrostatic potential in that middle, with spin–orbit coupling in the valence edge. It is the named face's, and the interface energy is the mean of that face's and the opposite one's. The interface energy is against the bulk semiconductor and the strained contact, whose strain energy is the learned potential's, at the chemical potentials given, and against the pure element for any added atoms. A relaxation has settled once its forces are under 0.12 eV/Å and the next step promises under 0.03 eV, or once they are under 0.35 eV/Å and two steps have gained under 0.03 eV.", "check_against_measurements": {"summary": "This method failed its comparison with measurements on such contacts. Against published electron barriers of 13 contacts on GaN and AlN, it was 1.16 eV off (root mean square), though studies of n-type and p-type layers differ by more than that among themselves. Within one study, the difference between two contacts was 1.00 eV off, which is worse than the 0.42 eV of predicting none. AlGaN₂, BN, most compounds and interface energies are unchecked. That comparison came before the search was made to favour stoichiometric faces, and a rerun of most of its cases was still worse than predicting none. The calculated gaps of GaN and AlN are 3.15 and 5.61 eV, against a measured 3.43 (Liu et al., MRS Proceedings) and 6.02 (Physical Review B 82, 075208, 2010). So these values are this method's, and aren't known to be a real contact's.", "properties": {}}, "notes": ["with one cell, the barrier is that of the arrangement found, and another search could give a different one", "on this polar face the barrier is rough, as the potential's slope in the semiconductor's middle is followed in a straight line to the face", "every interface is clean and at 0 K; the search lets the outer 3 to 4 Å of each crystal mix, which for a reactive metal can take up most or all of the contact, as that may be only 11 Å thick", "the search is short and can miss the lowest arrangement, and the barriers have no image lowering or band bending", "the k-mesh is shifted to leave out the zone's centre, so states at a band's very edge aren't sampled; a negative barrier means that the Fermi level lies in the band, and its size is rough", "VASP supplied the band edges' small steps from the k-mesh to the true extrema, and the spin–orbit shift", "the search could add or remove outer atoms, so the element that meets the contact needn't be the one that usually ends this face"], "electron_barrier_eV": 2.62, "hole_barrier_eV": 2.99, "hse06_band_gap_eV": 5.61, "interface_energy_J_per_m2": 2.0, "values_are": "means over the cells", "cells_without_a_result": 0, "barrier_standard_error_eV": 0.27, "barrier_standard_error_is": "from the 0.27 eV by which such a contact's cells usually scatter", "chemical_potentials_against_the_elements_eV": {"Al": -1.63, "N": -1.63, "Co": -0.62, "Si": -0.31}, "cells": [{"contact_face": "(100)", "contact_strains_percent": [1.2, -2.6], "area_angstrom2": 41.8, "formula": "Al45Co16N45Si35", "electron_barrier_eV": 2.62, "hole_barrier_eV": 2.99, "interface_energy_J_per_m2": 2.0, "rough_electron_barrier_at_the_opposite_face_eV": 1.56, "k_mesh": [6, 4, 1], "largest_force_eV_per_angstrom": 0.087, "relaxation_settled": true, "thickest_mixed_layer_angstrom": 0.0, "contact_atoms": 51, "contact_atoms_over_3.6_angstrom_from_the_semiconductors": 36, "structure_from_the_learned_potential": {"lattice_angstrom": [[0.0, 5.38, 0.0], [-7.765, -2.69, 0.0], [0.855, -1.29, 38.306]], "species": ["Si", "Si", "Si", "Si", "Si", "Si", "Co", "Co", "Co", "Si", "Si", "Si", "Si", "Si", "N", "N", "N", "N", "N", "Al", "Al", "Al", "Al", "Al", "N", "N", "N", "N", "N", "Al", "Al", "Al", "Al", "Al", "N", "N", "N", "N", "N", "Al", "Al", "Al", "Al", "Al", "N", "N", "N", "N", "N", "Al", "Al", "Al", "Al", "Al", "N", "N", "N", "N", "N", "Al", "Al", "Al", "Al", "Al", "N", "N", "N", "N", "N", "Al", "Al", "Al", "Al", "Al", "N", "N", "N", "N", "N", "Al", "Al", "Al", "Al", "Al", "N", "N", "N", "N", "N", "Al", "Al", "Al", "Al", "Al", "N", "N", "N", "N", "N", "Al", "Al", "Al", "Al", "Al", "Co", "Si", "Si", "Si", "Si", "Si", "Si", "Co", "Co", "Co", "Si", "Si", "Si", "Si", "Si", "Si", "Co", "Co", "Co", "Si", "Si", "Si", "Si", "Si", "Si", "Co", "Co", "Co", "Si", "Si", "Si", "Si", "Si", "Si", "Co", "Co", "Co"], "cartesian_positions_angstrom": [[-0.575, 0.09, -14.732], [-0.579, 2.723, -14.718], [-3.174, 0.085, -14.72], [-5.775, 0.026, -14.696], [-5.767, 2.737, -14.702], [-3.174, 2.739, -14.634], [-1.82, 4.18, -13.388], [-4.513, 1.343, -13.335], [-7.074, -1.335, -13.213], [-0.856, 2.692, -12.152], [-3.431, -0.262, -12.127], [-4.964, 3.108, -12.084], [-0.083, 5.068, -12.043], [-6.058, 0.256, -12.037], [-1.466, 2.636, -10.389], [-3.124, -0.025, -10.312], [-4.729, 2.743, -10.277], [-0.042, 5.34, -10.24], [-6.166, 0.038, -10.216], [-3.107, 1.796, -9.791], [-1.583, 4.44, -9.681], [-7.729, -0.928, -9.648], [-6.224, 1.81, -9.606], [-4.653, -0.877, -9.601], [-3.102, 1.8, -7.877], [-1.566, 4.468, -7.81], [-7.758, -0.904, -7.787], [-6.213, 1.799, -7.752], [-4.656, -0.892, -7.751], [-1.561, 2.681, -7.181], [-3.101, 0.014, -7.176], [-4.645, 2.686, -7.164], [-0.012, 5.372, -7.156], [-6.214, 0.0, -7.141], [-6.215, -0.003, -5.27], [-3.101, 0.008, -5.294], [-4.65, 2.685, -5.285], [-0.006, -0.002, -5.28], [-1.558, 2.686, -5.297], [-0.005, 1.792, -4.665], [-4.655, -0.896, -4.67], [-6.211, 1.794, -4.667], [-1.556, 4.48, -4.669], [-3.104, 1.792, -4.662], [0.0, 1.793, -2.781], [-4.659, -0.897, -2.781], [-6.212, 1.793, -2.781], [-1.553, 4.483, -2.781], [-3.106, 1.793, -2.781], [-6.212, 0.0, -2.193], [-3.106, 0.0, -2.193], [-4.659, 2.69, -2.193], [0.0, 0.0, -2.193], [-1.553, 2.69, -2.193], [-6.212, 0.0, -0.294], [-3.106, 0.0, -0.294], [-4.659, 2.69, -0.294], [0.0, 0.0, -0.294], [-1.553, 2.69, -0.294], [0.0, 1.793, 0.294], [-4.659, -0.897, 0.294], [-6.212, 1.793, 0.294], [-1.553, 4.483, 0.294], [-3.106, 1.793, 0.294], [0.0, 1.793, 2.193], [-4.659, -0.897, 2.193], [-6.212, 1.793, 2.193], [-1.553, 4.483, 2.193], [-3.106, 1.793, 2.193], [-6.212, 0.0, 2.781], [-3.106, 0.0, 2.781], [-4.659, 2.69, 2.781], [0.0, 0.0, 2.781], [-1.553, 2.69, 2.781], [-6.212, 0.002, 4.696], [-3.107, -0.0, 4.687], [-4.661, 2.69, 4.693], [0.001, 0.0, 4.693], [-1.552, 2.689, 4.687], [-0.002, 1.794, 5.261], [-4.657, -0.896, 5.26], [-6.212, 1.796, 5.267], [-1.555, 4.482, 5.258], [-3.104, 1.793, 5.258], [-1.557, 4.483, 7.167], [-3.101, 1.794, 7.167], [-0.002, 1.795, 7.181], [-4.657, -0.895, 7.18], [-6.211, 1.797, 7.2], [-6.211, -0.006, 7.723], [-0.018, 0.001, 7.736], [-4.64, 2.691, 7.736], [-3.101, 0.007, 7.741], [-1.558, 2.697, 7.742], [-6.212, -0.017, 9.657], [-3.101, 0.006, 9.655], [-1.558, 2.695, 9.656], [-4.63, 2.685, 9.666], [-0.03, -0.004, 9.666], [-6.213, 1.826, 10.145], [-0.048, 1.772, 10.219], [-4.61, -0.918, 10.22], [-1.579, 4.469, 10.295], [-3.083, 1.779, 10.298], [-6.21, 0.074, 11.708], [-2.291, 4.167, 12.783], [-2.359, 1.479, 12.787], [-7.528, -1.246, 12.944], [-4.888, -1.238, 12.947], [-7.488, 1.429, 12.975], [-4.925, 1.421, 12.976], [-1.118, 2.8, 14.206], [-3.526, 0.107, 14.209], [-6.202, 2.804, 14.258], [-7.517, -1.21, 15.573], [-4.889, -1.212, 15.577], [-7.513, 1.436, 15.579], [-4.892, 1.434, 15.581], [-2.324, 1.458, 15.606], [-2.318, 4.145, 15.608], [-6.204, 0.11, 16.902], [-3.629, 2.798, 16.921], [-1.014, 0.112, 16.918], [-4.91, 1.45, 18.263], [-2.32, 4.149, 18.256], [-7.491, -1.232, 18.262], [-2.322, 1.455, 18.26], [-7.492, 1.455, 18.26], [-4.913, -1.233, 18.264], [-6.202, 2.793, 19.602], [-3.614, 0.107, 19.598], [-1.032, 2.803, 19.59], [-4.904, -1.241, 20.936], [-2.323, 1.462, 20.941], [-7.494, 1.45, 20.933], [-2.32, 4.143, 20.94], [-7.495, -1.226, 20.917], [-4.907, 1.45, 20.938], [-6.202, 0.096, 22.276], [-3.62, 2.791, 22.279], [-1.017, 0.127, 22.253]]}, "structure_relaxed_in_r2scan": {"lattice_angstrom": [[0.0, 5.38, 0.0], [-7.765, -2.69, 0.0], [0.859, -1.308, 38.311]], "species": ["Si", "Si", "Si", "Si", "Si", "Si", "Co", "Co", "Co", "Si", "Si", "Si", "Si", "Si", "N", "N", "N", "N", "N", "Al", "Al", "Al", "Al", "Al", "N", "N", "N", "N", "N", "Al", "Al", "Al", "Al", "Al", "N", "N", "N", "N", "N", "Al", "Al", "Al", "Al", "Al", "N", "N", "N", "N", "N", "Al", "Al", "Al", "Al", "Al", "N", "N", "N", "N", "N", "Al", "Al", "Al", "Al", "Al", "N", "N", "N", "N", "N", "Al", "Al", "Al", "Al", "Al", "N", "N", "N", "N", "N", "Al", "Al", "Al", "Al", "Al", "N", "N", "N", "N", "N", "Al", "Al", "Al", "Al", "Al", "N", "N", "N", "N", "N", "Al", "Al", "Al", "Al", "Al", "Co", "Si", "Si", "Si", "Si", "Si", "Si", "Co", "Co", "Co", "Si", "Si", "Si", "Si", "Si", "Si", "Co", "Co", "Co", "Si", "Si", "Si", "Si", "Si", "Si", "Co", "Co", "Co", "Si", "Si", "Si", "Si", "Si", "Si", "Co", "Co", "Co"], "cartesian_positions_angstrom": [[-0.577, 0.087, -14.713], [-0.593, 2.747, -14.695], [-3.191, 0.078, -14.719], [-5.785, 0.042, -14.672], [-5.763, 2.758, -14.691], [-3.181, 2.767, -14.664], [-1.852, 4.201, -13.333], [-4.486, 1.363, -13.308], [-7.077, -1.334, -13.167], [-0.861, 2.704, -12.136], [-3.46, -0.247, -12.096], [-4.968, 3.141, -12.094], [-0.031, 5.02, -12.036], [-6.071, 0.292, -12.04], [-1.469, 2.636, -10.345], [-3.131, -0.022, -10.265], [-4.725, 2.748, -10.247], [-0.032, 5.327, -10.206], [-6.169, 0.034, -10.181], [-3.112, 1.801, -9.803], [-1.584, 4.443, -9.693], [-7.723, -0.938, -9.662], [-6.216, 1.803, -9.605], [-4.658, -0.878, -9.6], [-3.103, 1.8, -7.846], [-1.564, 4.467, -7.785], [-7.758, -0.907, -7.767], [-6.211, 1.797, -7.725], [-4.656, -0.892, -7.724], [-1.559, 2.679, -7.192], [-3.099, 0.014, -7.187], [-4.642, 2.686, -7.172], [-0.012, 5.37, -7.168], [-6.215, -0.002, -7.151], [-6.215, -0.003, -5.261], [-3.101, 0.008, -5.283], [-4.65, 2.686, -5.273], [-0.005, -0.003, -5.272], [-1.556, 2.687, -5.287], [-0.004, 1.791, -4.678], [-4.654, -0.896, -4.683], [-6.211, 1.793, -4.68], [-1.556, 4.48, -4.681], [-3.102, 1.793, -4.674], [0.0, 1.793, -2.781], [-4.659, -0.897, -2.781], [-6.212, 1.793, -2.781], [-1.553, 4.483, -2.781], [-3.106, 1.793, -2.781], [-6.212, 0.0, -2.193], [-3.106, 0.0, -2.193], [-4.659, 2.69, -2.193], [0.0, 0.0, -2.193], [-1.553, 2.69, -2.193], [-6.212, 0.0, -0.294], [-3.106, 0.0, -0.294], [-4.659, 2.69, -0.294], [0.0, 0.0, -0.294], [-1.553, 2.69, -0.294], [0.0, 1.793, 0.294], [-4.659, -0.897, 0.294], [-6.212, 1.793, 0.294], [-1.553, 4.483, 0.294], [-3.106, 1.793, 0.294], [0.0, 1.793, 2.193], [-4.659, -0.897, 2.193], [-6.212, 1.793, 2.193], [-1.553, 4.483, 2.193], [-3.106, 1.793, 2.193], [-6.212, 0.0, 2.781], [-3.106, 0.0, 2.781], [-4.659, 2.69, 2.781], [0.0, 0.0, 2.781], [-1.553, 2.69, 2.781], [-6.212, 0.002, 4.681], [-3.106, 0.0, 4.674], [-4.659, 2.69, 4.678], [0.001, -0.0, 4.678], [-1.552, 2.69, 4.674], [-0.002, 1.793, 5.272], [-4.657, -0.896, 5.272], [-6.212, 1.796, 5.278], [-1.554, 4.483, 5.27], [-3.104, 1.793, 5.27], [-1.557, 4.483, 7.162], [-3.102, 1.794, 7.161], [-0.002, 1.792, 7.168], [-4.656, -0.897, 7.168], [-6.211, 1.798, 7.184], [-6.212, -0.005, 7.754], [-0.015, -0.001, 7.767], [-4.643, 2.689, 7.766], [-3.102, 0.006, 7.769], [-1.556, 2.695, 7.769], [-6.212, -0.011, 9.64], [-3.101, 0.002, 9.658], [-1.556, 2.689, 9.658], [-4.627, 2.683, 9.672], [-0.03, -0.01, 9.672], [-6.21, 1.827, 10.206], [-0.041, 1.772, 10.254], [-4.616, -0.915, 10.252], [-1.584, 4.459, 10.345], [-3.076, 1.771, 10.345], [-6.207, 0.074, 11.716], [-2.298, 4.159, 12.809], [-2.346, 1.471, 12.817], [-7.541, -1.249, 12.941], [-4.878, -1.243, 12.955], [-7.491, 1.42, 12.971], [-4.92, 1.419, 12.962], [-1.099, 2.804, 14.228], [-3.544, 0.111, 14.226], [-6.205, 2.798, 14.246], [-7.51, -1.212, 15.584], [-4.9, -1.211, 15.578], [-7.506, 1.429, 15.587], [-4.904, 1.429, 15.59], [-2.322, 1.454, 15.607], [-2.319, 4.146, 15.618], [-6.203, 0.107, 16.921], [-3.633, 2.798, 16.913], [-1.012, 0.108, 16.918], [-4.912, 1.454, 18.268], [-2.323, 4.141, 18.256], [-7.497, -1.233, 18.265], [-2.32, 1.456, 18.258], [-7.498, 1.447, 18.27], [-4.919, -1.24, 18.273], [-6.21, 2.793, 19.615], [-3.612, 0.11, 19.606], [-1.035, 2.797, 19.607], [-4.906, -1.237, 20.937], [-2.322, 1.448, 20.958], [-7.499, 1.444, 20.948], [-2.319, 4.145, 20.955], [-7.503, -1.233, 20.939], [-4.917, 1.442, 20.947], [-6.199, 0.091, 22.298], [-3.634, 2.793, 22.28], [-1.015, 0.115, 22.295]]}}], "notes_on_the_results": {"known_limit": "This design's search didn't favour stoichiometric faces.", "notes": ["the chemical potentials given are in the middle of the range that the two crystals allow; the search could add or remove atoms at those, as if from a reservoir, and the interface energy includes what that gained; had the two crystals been their only source, with pure elements left over, the same cells would give about 2.2 J/m², or less if those elements reacted in turn"]}, "run_times": ["structure search with the learned potential PET-MAD, 2 runs (109 to 141 atoms): 569 to 600 s each on 16 vCPUs (AMD EPYC, Intel Xeon).", "r²SCAN relaxation in our DFT code (141 atoms): 147 s on 16 vCPUs (Intel Xeon).", "r²SCAN single point in our DFT code (141 atoms): 732 s on 16 vCPUs (AMD EPYC)."]}